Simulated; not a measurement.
{"formula": "Zr3CoNiIrAl3", "space_group": "P-6", "property": "surface energy and work function", "of": {"face": "(1 0 -1 0)", "terminations": ["half a plane of Al, with Ir at 0.53 Å beneath it as cut", "half a plane of Al, with ZrNiAl at 1.53 Å, Al at 3.02 Å and Co at 3.54 Å beneath it as cut"]}, "method": {"name": "r²SCAN on a slab", "program": "dft"}, "notes": ["The cut leaves half of one plane on each side, and a face that ends in a whole plane can have very different values.", "The cut breaks 20.8 Zr–Al (2.97 to 3.06 Å), 8.3 Zr–Ir (2.77 Å), 6.2 Ir–Al (2.70 Å), 4.2 Al–Al (3.02 Å), 4.2 Ni–Al (2.44 Å), 4.2 Zr–Ni (2.88 Å) and 2.1 Co–Al (2.70 Å) bonds per nm², for the two new faces together.", "The slab's two sides differ, so its energy and stress are their means, and any pair of numbers is in the order of the terminations.", "The slab is bare and stoichiometric. A learned potential (PET-OMat) chose its cut and starting positions, from which r²SCAN relaxed it, with its middle held.", "The values leave out spin–orbit coupling.", "The remaining notes are on the crystal's structure and ground state.", "r²SCAN puts the magnetic metals Cr, Fe and Co too low in energy beside many of their compounds, so one that has been made can seem unstable, most of all where that element is among its competing phases.", "r²SCAN can give a metal moments that are too large, or that the real one lacks, and can choose the wrong order."], "caution": "Some of these results are doubtful; see the notes after them.", "structure": {"cell": {"a": 7.045, "c": 3.413}, "sites": [["Zr", "3j", 0.3245, 0.0706, 0], ["Co", "1b", 0, 0, 0.5], ["Ni", "1c", "1/3", "2/3", 0], ["Ir", "1f", "2/3", "1/3", 0.5], ["Al", "3k", 0.0862, 0.6667, 0.5]], "relaxed_in": "r²SCAN", "starting_structure": "a calculated one from the Open Quantum Materials Database", "slab": {"atoms": 36, "thickness_A": 12.2, "surface_cell": {"a": 3.41, "b": 14.09, "gamma": 90.0}}}, "values": {"mean_surface_energy_J_per_m2": null, "work_function_eV": null}, "ground_state": {"method": "r²SCAN", "program": "dft", "energy_above_hull_meV_per_atom": 17, "magnetic_order": "ferromagnetic"}, "notes_on_the_results": {"notes": ["The slab, or the cell that it's set against, may not have kept the crystal's state of spins and orbitals. So its figures are unreliable, and none is given as a value."], "on_the_method": {"known_error": "None applies, since it gives no value."}}, "run_times": {"this_property": ["The learned potential PET-OMat, first guess at the structure, which DFT may not use (9 atoms): 7 s on 4 vCPUs (AMD EPYC).", "The learned potential PET-OMat, screening and relaxations of candidate slabs, 3 runs (at most 96 atoms): from 42 s (1 face) to 3.5 min (11 faces) on 16 vCPUs, summing to 5.3 min.", "r²SCAN relaxation in a fixed cell, 4 runs (spin-polarised, cell with vacuum): from 1.7 min (27 atoms, 33 k-points, 9 steps) to 3.8 min (45 atoms, 25 k-points, 6 steps) on 16 vCPUs, summing to 12 min.", "r²SCAN single point, 8 runs (spin-polarised): from 33 s (9 atoms, 1,520 k-points) to 5.6 min (36 atoms, 64 k-points, cell with vacuum) on 16 vCPUs, summing to 16 min.", "Together these used 9.0 vCPU-hours.", "These runs were for 4 cuts of its faces together."]}}